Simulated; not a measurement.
{"material": "amorphous C₆₄Si₂₂N₁₄ at 2.626 g/cm³", "nominal_atomic_percent": {"C": 64.0, "N": 14.0, "Si": 22.0}, "how_its_cells_were_made": "Learned potentials (NEPs) cooled 6 melts of about 100 atoms (starting temperature 4200 to 4500 K) at 9.9 to 38 K/ps, at the stated density. Of several coolings of each, the amorphous one of lowest energy was annealed by the learned potential PET-MAD. The amorphous ones were 3 from NEP89. VASP, in r²SCAN+rVV10 without spin, then relaxed each glass's atoms at 0 K. Springs hindered gas molecules from forming while it was hot. The density is an input. So fast a quench leaves far more dangling bonds than a real film has, and the composition may really crystallise or unmix.", "cell": "Number 2 of 3. One cell's values scatter about the glass's.", "atoms_in_the_cell": {"C": 64, "N": 14, "Si": 22}, "structure": {"method": "A learned potential's quench, last relaxed in r²SCAN+rVV10 by our DFT code.", "cubic_cell_side_angstrom": 10.003, "positions_angstrom": {"C": [[5.07, 8.01, 9.1], [5.73, 1.08, 6.2], [8.32, 7.4, 0.26], [2.27, 7.37, 8.58], [7.08, 3.82, 4.0], [5.72, 2.84, 8.04], [5.94, 1.92, 0.5], [5.46, 8.21, 0.43], [1.92, 8.24, 5.7], [7.61, 4.59, 2.7], [5.05, 9.93, 5.78], [6.43, 2.81, 9.39], [8.68, 5.85, 3.22], [2.7, 0.87, 2.76], [4.49, 7.9, 4.84], [3.55, 3.03, 3.7], [4.9, 9.26, 4.52], [2.59, 2.84, 4.78], [9.53, 5.53, 4.4], [0.94, 1.31, 5.92], [6.59, 5.32, 1.64], [6.39, 1.48, 2.93], [0.63, 6.41, 4.5], [5.72, 4.35, 4.39], [1.57, 8.33, 3.11], [0.67, 8.27, 0.66], [6.52, 1.99, 5.42], [3.49, 2.1, 2.67], [9.56, 7.27, 1.14], [2.09, 0.31, 1.61], [2.56, 5.33, 5.26], [0.75, 7.1, 3.28], [1.14, 9.17, 1.88], [2.63, 6.74, 0.97], [9.68, 6.68, 2.37], [4.56, 8.98, 6.86], [5.32, 5.21, 5.45], [5.07, 9.1, 8.22], [6.71, 5.85, 7.85], [0.56, 3.79, 5.69], [9.52, 2.45, 7.53], [8.1, 2.47, 7.29], [1.84, 7.47, 0.07], [0.33, 2.54, 6.28], [5.44, 0.37, 8.67], [6.63, 2.27, 4.04], [5.58, 0.57, 0.06], [2.36, 0.44, 4.11], [5.5, 9.51, 0.97], [1.61, 6.57, 5.65], [1.93, 4.07, 5.27], [5.73, 1.41, 7.65], [7.08, 2.22, 8.19], [7.83, 3.2, 1.67], [7.63, 2.73, 5.99], [1.78, 9.1, 4.41], [8.11, 3.73, 5.15], [3.93, 5.48, 4.67], [9.35, 4.43, 5.22], [2.08, 1.52, 5.0], [3.55, 5.68, 0.46], [6.74, 2.16, 1.75], [4.38, 4.34, 3.64], [4.04, 6.85, 4.03]], "N": [[1.8, 0.38, 8.5], [3.97, 4.98, 8.0], [8.77, 0.35, 0.94], [7.59, 7.67, 5.71], [9.82, 1.61, 2.97], [6.76, 8.13, 2.81], [8.95, 9.12, 3.86], [4.71, 7.66, 6.25], [9.49, 6.79, 7.61], [1.32, 4.67, 8.48], [9.12, 9.47, 8.08], [8.74, 4.67, 9.4], [0.45, 2.46, 0.17], [3.1, 2.69, 9.8]], "Si": [[2.52, 8.91, 7.47], [8.97, 8.25, 6.78], [5.81, 9.63, 2.86], [6.75, 7.19, 1.34], [5.49, 4.58, 7.38], [9.3, 2.05, 1.45], [9.54, 0.03, 2.5], [8.27, 6.19, 8.71], [9.12, 9.08, 9.82], [7.34, 4.2, 0.25], [3.1, 7.42, 2.58], [0.02, 9.52, 5.15], [4.76, 4.84, 1.71], [7.92, 7.73, 3.98], [6.27, 6.72, 6.35], [1.91, 1.4, 9.98], [2.88, 4.33, 9.2], [4.0, 6.53, 8.84], [0.31, 0.7, 7.69], [0.03, 3.63, 8.97], [1.12, 6.23, 7.58], [4.28, 2.7, 1.09]]}}, "density": {"method": "It's an input.", "g_per_cm3": 2.63}, "pressure": {"method": "The static pressure at that density, in r²SCAN+rVV10 by our DFT code.", "known_error": "It was within 1.5 GPa of VASP's in 19 films. It depends on the quench, and isn't a prediction of a deposited film's stress.", "gpa": -5.8}, "thermal_conductivity": {"method": "Calculated by the harmonic theory of Allen and Feldman, in r²SCAN+rVV10 without spin, by our plane-wave PAW DFT code. That relaxed the cell's atoms again at its volume, to 0.003 eV/Å, and found its force constants by perturbation theory, at 500 eV and the k-point (¼, ¼, ¼). They were interpolated to 4×4×4 wavevectors. The long-ranged forces of the Born charges are left out in this cell, where the filled and empty levels at that k-point, which may be a defect's, lie within 0.5 eV, and the levels there are smeared by 0.05 eV. A mode's diffusivity sums its couplings to the others by the heat flux, and we gave that sum's delta function a Gaussian's standard deviation of 2.2 meV, which is four spacings of the lower half of the modes. The modes have Bose–Einstein statistics, and the structure is frozen at every temperature. Anharmonicity, the long free paths of sound waves, any electrons' heat and a film's interfaces are left out.", "known_error": "It failed its check, and can read far too low. For 17 films of silicon nitride, silicon and carbon at room temperature, it gave a median 0.7 of the measured value, and 0.4 to 1.0 for eight in ten. It told them apart no better than one constant does. Hydrogenated silicon came out at a third of the measured value, and a bulk diamond-like carbon at under a tenth. Three carbon films read 0.8 to 1.5 at room temperature, and 0.4 to 0.9 at 100 K.", "cautions": ["Some of these results are doubtful; see the notes after them."], "at_300_k_w_per_m_k": 1.37, "along_x_y_and_z_at_300_k_w_per_m_k": [1.08, 1.49, 1.55], "by_temperature_w_per_m_k": {"100 K": 0.452, "150 K": 0.764, "200 K": 1.02, "250 K": 1.22, "300 K": 1.37, "400 K": 1.58, "500 K": 1.71, "600 K": 1.79}, "notes_on_the_results": {"cautions": ["In this cell, halving or doubling the Gaussian changes the value at 100 K by 19%."]}}, "notes_on_the_results": {"remarks": ["3 of the 6 melts ended with crystallites or stacked layers, and are left out."]}, "run_times": ["r²SCAN+rVV10 relaxation, perturbation theory and Allen–Feldman sums in our DFT code (100 atoms): 419 s on 16 vCPUs (AMD EPYC)."]}